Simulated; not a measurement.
{"formula": "KCdIn6", "space_group": "P4/mmm", "property": "electric field gradients and quadrupole couplings", "method": {"name": "r²SCAN", "program": "dft", "known_error": "In our tests on 74 crystals, 83 quadrupole couplings of various elements lay typically 10% from the measured ones, and within 25% four times in five, though small ones can be far off."}, "notes": ["The gradients are for atoms at rest. Vzz is the tensor's principal value of largest size. A coupling is the size of eQVzz/h, for the isotope's tabulated quadrupole moment Q (Stone, IAEA, INDC(NDS)-0833, 2021). A site's number counts its element's sites in the structure's order.", "Spin–orbit coupling is left out, which can move the gradients at and beside In. In our tests it moved some heavy elements' by next to nothing, and Bi's in Bi₂Se₃ by over half."], "caution": "Some of these results are doubtful; see the notes after them.", "structure": {"cell": {"a": 5.128, "c": 8.939}, "sites": [["K", "1a", 0, 0, 0], ["Cd", "1b", 0, 0, 0.5], ["In", "2h", 0.5, 0.5, 0.1593], ["In", "4i", 0, 0.5, 0.3272]], "relaxed_in": "r²SCAN", "starting_structure": "a calculated one from the Alexandria database"}, "values": {"sites": {"K": {"Vzz_1e21_V_per_m2": 0.11, "asymmetry": 0.0, "isotope": "39K", "quadrupole_coupling_size_MHz": 0.158, "highest_NQR_line_MHz": 0.079}, "Cd": {"Vzz_1e21_V_per_m2": 1.88, "asymmetry": 0.0}, "In1": {"Vzz_1e21_V_per_m2": -4.79, "asymmetry": 0.0, "Vzz_axis": "along c (towards a neighbouring In)", "isotope": "115In", "quadrupole_coupling_size_MHz": 89.4, "highest_NQR_line_MHz": 14.9}, "In2": {"Vzz_1e21_V_per_m2": -5.11, "asymmetry": 0.66, "Vzz_axis": "along c (towards a neighbouring In)", "isotope": "115In", "quadrupole_coupling_size_MHz": 95.3, "highest_NQR_line_MHz": 15.3}}}, "ground_state": {"method": "r²SCAN", "program": "dft", "energy_above_hull_meV_per_atom": 0, "magnetic_order": "none"}, "notes_on_the_results": {"notes": ["By Löwdin's projections, In1's p orbital along the axis of Vzz holds 0.77 electrons, and the two across it 0.73 each on average; In2's p orbital along the axis of Vzz holds 0.73 electrons, and the two across it 0.66 each on average. These counts move charge from anions to cations, so they compare only between sites with like neighbours, and to about 0.03 electron. In our tests an imbalance of under 0.2 electron followed the gradient poorly.", "At K and Cd, a coarser mesh of k-points may change the gradient by up to a quarter, or by 0.04 × 10²¹ V/m² where it is small."]}, "run_times": {"this_property": ["r²SCAN single point with electric field gradients (8 atoms, 1,690 k-points): 18 s on 16 vCPUs (Intel Xeon).", "r²SCAN single point with electric field gradients (8 atoms, 810 k-points): 28 s on 4 vCPUs (Intel Xeon).", "r²SCAN single point (8 atoms, 384 k-points): 34 s on 4 vCPUs (Intel Xeon).", "Together these used 8.9 vCPU-minutes."]}}